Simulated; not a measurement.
{"formula": "Mg2ScNbN4", "space_group": "P2/m", "property": "refractive index and optical absorption", "method": {"name": "r²SCAN by independent particles, moved to HSE06's gap, without excitons, local fields, phonons or spin–orbit coupling", "program": "dft", "known_error": "In our tests on 54 crystals with direct gaps over 1.2 eV, it missed the refractive index measured below the gap by 3% on average, while Abbe numbers were about a quarter too high, and absorption near the edge was often only half the measured."}, "notes": ["The onsets share the error of HSE06's gap. In our tests on 150 semiconductors to which it gave 1 to 4 eV, HSE06 missed the measured gap by 0.3 eV on average, and was up to about 1 eV too narrow in ionic ones."], "caution": "Some of these results are doubtful; see the notes after them.", "structure": {"cell": {"a": 5.357, "b": 3.126, "c": 5.408, "beta": 109.3}, "sites": [["Mg", "1a", 0, 0, 0], ["Mg", "1f", 0, 0.5, 0.5], ["Sc", "1e", 0.5, 0.5, 0], ["Nb", "1g", 0.5, 0, 0.5], ["N", "2m", 0.2645, 0, 0.7416], ["N", "2n", 0.2653, 0.5, 0.265]], "relaxed_in": "r²SCAN", "starting_structure": "a calculated one from the Alexandria database"}, "values": {"refractive_index_at_long_wavelengths": 2.9, "electronic_permittivity": 8.41, "refractive_index_at_589_nm": 3.24, "refractive_index_at_589_nm_by_polarisation": {"at 30° from a": 2.97, "at 10° from c": 3.33, "along b": 3.4}, "birefringence_at_long_wavelengths": 0.32, "birefringence_at_589_nm": 0.432, "abbe_number": null, "onset_of_direct_absorption_at_1_per_μm_eV": 1.62, "onset_above_band_gap_eV": 0.54, "onset_of_direct_absorption_at_10_per_μm_eV": 2.71, "direct_absorption_at_589_nm_per_μm": 1.5, "efficiency_of_an_ideal_solar_cell_0.5_μm_thick_by_direct_absorption_percent": 21.1}, "ground_state": {"method": "r²SCAN", "program": "dft", "energy_above_hull_meV_per_atom": 33, "magnetic_order": "none"}, "notes_on_the_results": {"notes": ["Every transition is moved up by 0.55 eV, which makes the least direct gap 1.09 eV, as in HSE06. That is also its band gap.", "The transition across r²SCAN's least direct gap, at Γ, is weak: its Kane energy 2|p|²/m is 0.08 eV, as a mean over polarisations. The first transition at that point whose mean Kane energy is 1 eV or more lies 1.42 eV higher.", "Direct absorption that is under 1 per μm, but can still matter in a thick piece, begins at the least direct gap of 1.09 eV.", "Some polarisation reaches 1 per μm at 1.31 eV, and at 2.50 eV all of them do, a spread of 1.19 eV. The first polarisation lies at 26° from c and the last at 9° from a, 35° apart. In between, the strongest absorption falls back to 1.1 per μm, at 1.46 eV.", "Up to 8 eV, the mean ε₂, smoothed by 0.1 eV, has a peak of 13 at 3.6 eV.", "Light of 589 nm lies above the direct gap, so the index there is the real part of a complex one, which we haven't tested and which can change fast with the wavelength. The mean index rises by 0.4881 from 656 to 486 nm, for an Abbe number of 4.6, which doesn't count, since the crystal absorbs at or near those wavelengths.", "Sunlight (AM1.5G) offers 44.5 mA/cm² above the band gap of 1.09 eV, of which a film 500 nm thick on a mirror, with no reflection at its front, absorbs 29.3. With only the radiative loss of a perfect absorber with that gap, a film's efficiency would be 21.1%. That is as uncertain as the absorption near the edge.", "The shift exceeds the gap that it corrects, so the strength of the absorption near the edge is uncertain.", "The remaining notes are on the crystal's structure and ground state.", "At its size, the gap in r²SCAN is typically 20 to 40% too narrow, by our tests, and can be under half the real one."]}, "run_times": {"this_property": ["HSE06 single point with band energies (8 atoms, 180 k-points, bands at 3 k-points): 19 s on 16 vCPUs (AMD EPYC).", "r²SCAN single point with independent-particle optics, 2 runs (8 atoms, 384 k-points): 18 s (1 k-point for the optics, 21 empty bands) and 3.5 min (31 empty bands, k·p interpolation between the k-points) on 4 vCPUs (AMD EPYC).", "Together these used 20 vCPU-minutes."]}}